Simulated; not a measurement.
{"formula": "SrHfN2", "space_group": "R-3m", "property": "infrared spectrum", "method": {"name": "r²SCAN, from the harmonic vibrations at Γ and the Born charges", "program": "dft", "known_error": "In our tests of r²SCAN on 200 measured infrared and Raman lines of 41 crystals, half of the frequencies were within 1.6% and nine in ten within 7%, soft ones worst, but no intensity was compared with a measurement."}, "notes": ["By symmetry, the optical modes are A1g + Eg, seen in Raman spectra alone; and 2A2u + 2Eu, seen in infrared spectra alone.", "Only a few kinds of bond are examined in naming a mode's motion, so it may also stretch others.", "The lines are at their harmonic, transverse frequencies. Stability away from Γ wasn't calculated. Intensities are areas, averaged over directions and for a mole of the formula as it's written. A relative one has the largest as 100, and is null where symmetry forbids the line. Brackets give the direction of the field that is absorbed. Only the main shares of the kinetic energy are given.", "The values leave out spin–orbit coupling.", "The remaining notes are on the crystal's structure and ground state.", "A real form can lie above another if it is made at high pressure or temperature. DFT can also misrank two forms, as r²SCAN puts rutile above anatase, and hcp Co above bcc."], "caution": "The crystal's structure or ground state is in some doubt; see the notes after the results.", "structure": {"cell": {"a": 3.341, "c": 17.712}, "sites": [["Sr", "3a", 0, 0, 0], ["Hf", "3b", 0, 0, 0.5], ["N", "6c", 0, 0, 0.2328]], "relaxed_in": "r²SCAN", "starting_structure": "a calculated one from the Materials Project"}, "values": {"infrared_active_lines": 4, "strongest_line_cm-1": 178, "its_intensity_km_per_mol": 4790, "total_intensity_km_per_mol": 8050, "highest_polar_longitudinal_frequency_cm-1": 569, "lines": [{"frequency_cm-1": 85, "symmetry": "Eu (⊥ c)", "relative_intensity": 23, "raman_active": false, "kinetic_energy": "Sr 46%, Hf 39%"}, {"frequency_cm-1": 178, "symmetry": "Eu (⊥ c)", "relative_intensity": 100, "raman_active": false, "kinetic_energy": "N 76%, Sr 24%"}, {"frequency_cm-1": 200, "symmetry": "A2u (∥ c)", "relative_intensity": 21, "raman_active": false, "kinetic_energy": "Sr 60%, N 29%"}, {"frequency_cm-1": 336, "symmetry": "A2u (∥ c)", "relative_intensity": 24, "raman_active": false, "kinetic_energy": "N 61%, Hf 29%"}, {"frequency_cm-1": 437, "symmetry": "Eg", "relative_intensity": null, "raman_active": true, "kinetic_energy": "N 100%", "motion": "stretches Hf–N"}, {"frequency_cm-1": 615, "symmetry": "A1g", "relative_intensity": null, "raman_active": true, "kinetic_energy": "N 100%"}]}, "ground_state": {"method": "r²SCAN", "program": "dft", "energy_above_hull_meV_per_atom": 17, "magnetic_order": "none"}, "notes_on_the_results": {"notes": ["The Born charges, as means over directions and each element's atoms, are 3.00 for Sr, 5.31 for Hf and −4.15 for N. A line's dipole needn't follow from the mean Born charges, since their principal values run from 2.47 to 4.06 for Sr and from 3.36 to 6.28 for Hf.", "The remaining notes are on the crystal's structure and ground state.", "The crystal lies 17 meV per atom above another structure of this formula, one from the Materials Project in space group P4/nmm.", "At its size, the gap in r²SCAN is typically 20 to 40% too narrow, by our tests, and can be under half the real one."]}, "run_times": {"this_property": ["r²SCAN DFPT Γ-point phonons, permittivity and Born charges with their ground state (4 atoms, 400 k-points, 1,350-point k-mesh for the density and further k-points of its own for the field's response): 3.5 min on 4 vCPUs (AMD EPYC)."]}}